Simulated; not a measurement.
{"formula": "Sr5Cr3O12F", "space_group": "P2_1", "property": "refractive index and optical absorption", "method": {"name": "r²SCAN+U by independent particles, moved to HSE06's gap, without excitons, local fields, phonons or spin–orbit coupling", "program": "dft", "known_error": "We have no test on magnets, and in our tests on 54 other crystals with direct gaps over 1.2 eV, it missed the refractive index measured below the gap by 3% on average."}, "notes": ["HSE06 can hold up moments and open a false gap in a compound that is really a metal, as many with one d electron or a mixed valence are.", "The onsets share the error of HSE06's gap. In our tests on 44 magnetic insulators of 3d metals, HSE06 missed the measured gap, mostly an edge of absorption, by 0.7 eV on average, and was usually too wide.", "The remaining notes are on the crystal's structure and ground state.", "r²SCAN+U can choose the wrong magnetic order, or give one to a crystal that really has none.", "With a U, an order of the d orbitals can distort a crystal far more than it really does."], "caution": "Some of these results are doubtful; see the notes after them.", "values": {"refractive_index_at_long_wavelengths": 1.88, "electronic_permittivity": 3.53, "refractive_index_at_589_nm": 1.97, "refractive_index_at_589_nm_by_polarisation": {"along b": 1.96, "nearly perpendicular to the ab plane": 1.97, "at 7° from a": 1.98}, "birefringence_at_long_wavelengths": 0.016, "birefringence_at_589_nm": 0.029, "abbe_number": null, "onset_of_direct_absorption_at_1_per_μm_eV": 2.34, "onset_above_band_gap_eV": 0.04, "onset_of_direct_absorption_at_10_per_μm_eV": 4.88, "direct_absorption_at_589_nm_per_μm": 0, "efficiency_of_an_ideal_solar_cell_0.5_μm_thick_by_direct_absorption_percent": 9.8}, "structure": {"cell": {"a": 9.952, "b": 7.437, "c": 9.953, "beta": 119.99}, "sites": [["Sr", "2a", 0.0095, 0, 0.2598], ["Sr", "2a", 0.2407, 0.9968, 0.75], ["Sr", "2a", 0.2495, 0.4976, 0.5096], ["Sr", "2a", 0.3331, 0.749, 0.1686], ["Sr", "2a", 0.3337, 0.249, 0.1654], ["Cr", "2a", 0.0304, 0.5003, 0.1309], ["Cr", "2a", 0.3689, 0.4964, 0.8992], ["Cr", "2a", 0.3996, 0.9969, 0.5305], ["O", "2a", 0.0891, 0.3171, 0.2475], ["O", "2a", 0.0942, 0.6829, 0.2478], ["O", "2a", 0.1282, 0.5014, 0.0312], ["O", "2a", 0.1662, 0.9958, 0.9793], ["O", "2a", 0.2507, 0.6781, 0.8366], ["O", "2a", 0.2535, 0.3128, 0.8497], ["O", "2a", 0.3131, 0.0011, 0.3339], ["O", "2a", 0.34, 0.1792, 0.5887], ["O", "2a", 0.3483, 0.8134, 0.5947], ["O", "2a", 0.403, 0.4974, 0.3722], ["O", "2a", 0.4685, 0.5004, 0.0966], ["O", "2a", 0.4796, 0.4977, 0.8133], ["F", "2a", 0.0004, 0.9926, 0.5002]], "relaxed_in": "r²SCAN+U (U = 1 eV on Cr)", "starting_structure": "a calculated one from the Materials Project"}, "ground_state": {"method": "r²SCAN+U", "program": "dft", "energy_above_hull_meV_per_atom": 0, "magnetic_order": "ferromagnetic", "kind_of_order_is_decided_in_this_method": false}, "notes_on_the_results": {"notes": ["Every transition is moved up by 1.75 eV, which makes the least direct gap 2.29 eV, as in HSE06. That is also its band gap.", "The transition across r²SCAN+U's least direct gap, at Γ, is forbidden or nearly so: its Kane energy 2|p|²/m is under 0.01 eV. No transition at that point up to 3.0 eV higher has a mean Kane energy of 1 eV.", "The polarisations' onsets lie close together: their spread, from where one reaches 1 per μm to where all do, is 0.02 eV.", "Up to 9 eV, the mean ε₂, smoothed, has 6 peaks, of which the lowest in energy and the most prominent are 0.93 at 2.6 eV, 1.5 at 5.2 eV, 1.9 at 6.1 eV and 4.3 at 7.3 eV.", "The mean index rises by 0.0090 from 656 to 486 nm, for an Abbe number of 107.6, which doesn't count, since the crystal absorbs at or near those wavelengths.", "Sunlight (AM1.5G) offers 9.0 mA/cm² above the band gap of 2.29 eV, of which a film 500 nm thick on a mirror, with no reflection at its front, absorbs 5.4. With only the radiative loss of a perfect absorber with that gap, a film's efficiency would be 9.8%. That is as uncertain as the absorption near the edge.", "The shift exceeds the gap that it corrects, so the strength of the absorption near the edge is uncertain. Where that absorption is strong, the index is uncertain too, even at long wavelengths. In a magnet one shift for all transitions is crude, and those within an ion's own shell, which colour many such crystals, are missing.", "The remaining notes are on the crystal's structure and ground state.", "The crystal's structure is within 0.1 Å of space group P6_3.", "The crystal's relaxation began in space group P6_3/m with 42 atoms in the primitive cell, and didn't keep that symmetry.", "The magnetic order is undecided, since the lowest states are too close to rank with confidence.", "The gap depends on the order: in r²SCAN+U and on the same k-points, another state, with opposed spins and no net moment, has a gap that is 0.07 eV wider.", "In our tests on oxides of tetravalent or pentavalent Cr, so narrow a gap in r²SCAN with a U was typically a quarter of HSE06's. So it may be several times too narrow, though the only one that we could set against measurement was too wide."]}, "run_times": {"this_property": ["HSE06 single point with band energies (42 atoms, 20 k-points, bands at 2 k-points, spin-polarised): 34 min on 32 vCPUs (Intel Xeon).", "r²SCAN+U single point with independent-particle optics, 2 runs (42 atoms, 72 k-points, spin-polarised): 8.7 min (1 k-point for the optics, 135 empty bands) and 55 min (213 empty bands) on 16 vCPUs (AMD EPYC).", "Together these used 35 vCPU-hours."]}}